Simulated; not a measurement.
{"formula": "Cu3Ag", "space_group": "P4/mmm", "property": "optical response and colour of a metal", "method": {"name": "r²SCAN", "program": "dft", "known_error": "In our tests on 21 metals, its reflectance near 633 nm missed the measured one by 4 percentage points in the median, but by 19 to 28 in copper, TiN and AuAl₂, and in an earlier test by 38 in VN."}, "notes": ["The spectrum is that of independent particles, without local fields or spin–orbit coupling. The free electrons' damping isn't calculated, but taken as 0.1 eV. The transitions between bands are smeared by 0.1 eV, and their lifetimes, which would smooth peaks and dips, are left out.", "A reflectance is a flat surface's at normal incidence, and the colour is that of its mirror reflection in daylight. They and ε are means over polarisations. The film is free-standing and has that mean ε, and the sunlight is AM1.5G. The sphere is far smaller than the wavelength, and a value for a range is a mean over photon energy.", "r²SCAN puts the filled d bands of Cu and Ag too high, so any transitions from them begin too low, in a true metal by some tenths of an eV.", "The lowest plasmon is taken as the first energy at which ε₁ rises through zero with an ε₂ under 2, or under 5 if that zero is sharp."], "caution": "The crystal's structure or ground state is in some doubt; see the notes after the results.", "values": {"unscreened_plasma_energy_of_free_electrons_eV": 8.72, "least_unscreened_plasma_energy_over_polarisations_eV": 8.39, "polarisation_of_plasmon_and_onset": "none, as they are those of the mean ε", "lowest_plasmon_eV": null, "interband_onset_eV": null, "reflectance_percent": {"450 nm": 59, "550 nm": 67, "633 nm": 78, "650 nm": 81}, "permittivity_at_633_nm": {"ε1": -11, "ε2": 6.1}, "interband_ε2": {"0.5 eV": 18, "0.75 eV": 17, "1 eV": 6.1, "1.25 eV": 2.5, "1.5 eV": 1.3, "2 eV": 5.4, "3 eV": 5.9, "5 eV": 5.6}, "plasmonic_quality_−ε1/ε2_at_633_nm": 1.9, "colour_CIELAB": {"L*": 86, "a*": 3, "b*": 8, "C*": 9}, "sunlight_absorbed_by_an_opaque_piece_percent": 18, "daylight_through_a_10_nm_film_percent": 43, "width_of_hyperbolic_range_eV": 0.0, "absorption_of_a_small_sphere_in_water_um2_per_um3": {"400 to 700 nm": 30, "700 to 1350 nm": 0.94}, "mean_interband_ε2_from_800_to_2500_nm": 8.5}, "structure": {"cell": {"a": 2.718, "c": 7.01}, "sites": [["Cu", "1a", 0, 0, 0], ["Cu", "2h", 0.5, 0.5, 0.2245], ["Ag", "1b", 0, 0, 0.5]], "relaxed_in": "r²SCAN", "starting_structure": "a calculated one from the Open Quantum Materials Database"}, "ground_state": {"method": "r²SCAN", "program": "dft", "energy_above_hull_meV_per_atom": 80, "magnetic_order": "none"}, "notes_on_the_results": {"notes": ["The free electrons' plasma energy is 8.72 eV (8.9 across c and 8.4 along c). The mean ε₁ first rises through zero at 8.37 eV, but with an ε₂ of 2.3 that is too damped to count as a plasmon. With such a loss a zero counts only if its width is under a fifth of its energy, and this one's width is more than that energy. The mean ε has no plasmon up to 21 eV.", "Up to 8 eV, the mean ε₂ of the transitions between bands has local peaks of 6.8 at 2.4 eV and 6.1 at 4.6 eV. It is already over 1 at 0.3 eV, the lowest energy that is looked at, so no onset is given.", "At 633 nm, depending on the polarisation, it reflects 80% across c and 74% along c, a contrast of 6 points.", "Between 0.5 and 5 eV, a small sphere of it in water absorbs with its most prominent peak at 3.80 eV, where its cross-section for each volume is 75 μm² per μm³ and ε is −2.3 + 4.9i for the polarisation that absorbs most. The sphere's plasmon needs ε₁ near −3.5 and a small ε₂.", "The remaining notes are on the crystal's structure and ground state.", "Another structure of this formula, one from OQMD in space group P4/nmm, lies 22 meV per atom below the crystal."]}, "run_times": {"this_property": ["r²SCAN single point with independent-particle optics (4 atoms, 1,152 k-points, 18 empty bands): 3.4 min on 4 vCPUs (AMD EPYC)."]}}